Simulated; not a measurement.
{"formula": "FeCo4Al3", "space_group": "P4/mmm", "property": "dilute substitutional solute", "of": {"solute": "Ge"}, "method": {"name": "r²SCAN supercell, relaxed in a fixed cell and corrected for its strain", "program": "dft", "known_error": "In pure non-magnetic metals, plain r²SCAN missed 22 measured heats of solution by 0.13 eV on average and up to 0.5, 32 changes of volume by 0.6 Å³ and up to 3.8, with transition metals' the worst, and 18 bindings with a vacancy by 0.07 eV and up to 0.2, and all three heats at saturation were 0.3 to 0.7 eV too high; no compound was checked; no magnet was checked in this functional."}, "notes": ["One atom of Ge took the place of one of Fe or Al or Co in a ferromagnetic supercell of 96 atoms that repeats every 10.2 Å, and the atoms were relaxed in the fixed cell. Each of five unlike sites was calculated.", "An element's sites are numbered in the order in which the structure lists them.", "The remaining notes are on the crystal's structure and ground state.", "r²SCAN puts the magnetic metals Cr, Fe and Co too low in energy beside many of their compounds, so one that has been made can seem unstable, most of all where that element is among its competing phases.", "r²SCAN can give a metal moments that are too large, or that the real one lacks, and can choose the wrong order."], "caution": "The crystal's structure or ground state is in some doubt; see the notes after the results.", "structure": {"cell": {"a": 2.827, "c": 11.403}, "sites": [["Fe", "1a", 0, 0, 0], ["Co", "2h", 0.5, 0.5, 0.1208], ["Co", "2h", 0.5, 0.5, 0.3754], ["Al", "1b", 0, 0, 0.5], ["Al", "2g", 0, 0, 0.2493]], "relaxed_in": "r²SCAN", "starting_structure": "a calculated one from the Alexandria database"}, "values": {"heat_of_solution_from_its_element_eV": null, "heat_of_solution_at_saturation_eV": null, "change_of_volume_Å3_per_solute_atom": null}, "ground_state": {"method": "r²SCAN", "program": "dft", "energy_above_hull_meV_per_atom": 21, "magnetic_order": "ferromagnetic", "kind_of_order_is_decided_in_this_method": false}, "notes_on_the_results": {"notes": ["With the Ge on Al2, a check fails. It changes the moments of atoms over 5.7 Å away by up to 0.3 μB, so the supercell has left the crystal's magnetic state. With the Ge on Co1, a check fails. It changes the moments of atoms over 5.7 Å away by up to 0.4 μB, so the supercell has left the crystal's magnetic state. So the numbers below are only as calculated, and none counts as a value.", "Its heat of solution on Fe is −0.33 eV, counted from Ge (space group Fd-3m), so dissolving it gives off heat. By these energies the host lies above a mixture of other phases, and so can't grow in equilibrium. The conditions that those would set stand in for its growth, and of them the one that favours the solute most is taken, with a chemical potential, counted from the element at 0 K, of −0.50 eV for Fe, in equilibrium with elemental Co, solid CoAl from the Materials Project and solid Co₂FeAl from the Materials Project. The heat would be −0.18 eV on Al2, −0.14 eV on Al1, 0.88 eV on Co1 and 1.93 eV on Co2, in the growth that favours each. So those differences needn't be site preferences. The Ge prefers the site of Fe to that of Al2 by 0.14 eV where the host is grown poorest in Fe or Al or Co. At saturation the heat on Fe is 0.00 eV, with chemical potentials, counted from the elements at 0 K, of −0.32 eV for Ge and −0.50 eV for Fe, in equilibrium with solid CoAl from the Materials Project, solid Co₂FeAl from the Materials Project and solid Co₂FeGe from the Materials Project. With little or no cost even then, it may dissolve far beyond the dilute limit, or form a compound that isn't listed. The host lies 21 meV per atom above its competing phases of other formulas, and is taken as level with them for the chemical potentials, which is a convention: setting them by the host and some of those phases could move a heat by many times that much.", "With the Ge on Fe, relaxing moves the nearest atoms: 8 Co by 0.01 Å outwards; 4 Fe by under 0.01 Å; 2 Al by 0.03 Å outwards. The Ge stays on the site, and as nearest neighbours has 8 Co at 2.44 Å, 4 Fe at 2.82 Å and 2 Al at 2.87 Å. By the cell's stress and the host's bulk modulus, each atom of Ge would hardly change the crystal's volume, by −0.1 Å³. The Ge has next to no moment. It changes the crystal's net moment by −4.10 μB.", "On Al1 the Ge would change the volume by +2.6 Å³, and has 8 Co at 2.42 Å and 6 Al at 2.86 to 2.89 Å.", "With the Ge on Co2, a check fails. It changes the moments of atoms over 5.7 Å away by up to 0.3 μB, so the supercell has left the crystal's magnetic state. That bears only on a much dearer site's figure.", "No site between the atoms was calculated. Each cell was relaxed again after the Ge had been pushed 0.3 Å off its place, so that no symmetry could hold it. That lowered the cell's energy by 0.06 eV for the lone Ge on Al1, and the results above are for that form. A lower form may still have been missed. Zero-point motion and the entropy of vibrations are left out.", "The remaining notes are on the crystal's structure and ground state.", "The magnetic order is undecided, since the lowest states are too close to rank with confidence."]}, "run_times": {"this_property": ["Choice of a supercell: 2 s on 16 vCPUs (Intel Xeon).", "r²SCAN single point (8 atoms, 1,680 k-points, spin-polarised): 5.6 min on 4 vCPUs (Intel Xeon 6975P-C).", "r²SCAN single point, 4 runs (spin-polarised): from 40 s (8 atoms, 1,680 k-points) to 18 min (96 atoms, 140 k-points) on 16 vCPUs, summing to 28 min.", "r²SCAN single point, 4 runs (96 atoms, 140 k-points, spin-polarised): 18 to 23 min each on 32 vCPUs (Intel Xeon), summing to 82 min.", "r²SCAN relaxation in a fixed cell, 16 runs (96 atoms, 18 k-points, spin-polarised): from 85 s (3 steps) to 53 min (6 steps) on 16 vCPUs, summing to 2.8 h.", "Together these used 97 vCPU-hours.", "Its runs, timed or not, include those on the perfect crystal, but not any shared ones behind its elements' energies and its competing phases."]}}